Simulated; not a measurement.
{"formula": "RbNiVO4", "space_group": "R-3", "property": "band gap", "method": {"name": "HSE06, without phonons or spin–orbit coupling", "program": "dft", "known_error": "In our tests on 44 magnetic insulators of 3d metals, HSE06 missed the measured gap, mostly an edge of absorption, by 0.7 eV on average, and was usually too wide."}, "notes": ["HSE06's band edges were sought on its k-mesh, at points where the ground state's bands lie at or near their edges, and where its own levels pointed to a narrower gap. So a place that symmetry doesn't fix is usually taken from those bands, and is only rough.", "Excitations within a partly filled d shell can absorb light far below this gap.", "Coordinates of k are in the reciprocal axes of the conventional cell.", "The remaining notes are on the crystal's structure and ground state.", "r²SCAN+U can choose the wrong magnetic order, or give one to a crystal that really has none."], "structure": {"cell": {"a": 5.057, "c": 29.669}, "sites": [["Rb", "6c", 0, 0, 0.2124], ["Ni", "6c", 0, 0, 0.3345], ["V", "6c", 0, 0, 0.0577], ["O", "6c", 0, 0, 0.1146], ["O", "18f", 0.0051, 0.3435, 0.6273]], "relaxed_in": "r²SCAN+U (U = 2.4 eV on Ni and 1 eV on V)", "starting_structure": "a guess, made by putting other elements into another crystal's structure, and relaxing or resizing it with learned potentials"}, "values": {"band_gap_eV": 4.17, "gap_type": "direct", "valence_top_at": "near k = (0.33, 0.33, 0.19)", "conduction_bottom_at": "near k = (0.33, 0.33, 0.19)", "least_direct_gap_eV": 4.17, "sizes_of_the_largest_moments_within_atomic_spheres_μB": {"Ni": 1.71}}, "ground_state": {"method": "r²SCAN+U", "program": "dft", "energy_above_hull_meV_per_atom": 0, "band_gap_eV": 3.12, "magnetic_order": "antiferromagnetic"}, "run_times": {"this_property": ["HSE06 single point with band energies (14 atoms, 32 k-points, bands at 3 k-points, spin-polarised): 70 s on 16 vCPUs (Intel Xeon)."]}}